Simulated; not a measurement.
{"series": "A free film of monoclinic (P2₁/c) HfO2 with (-111) faces, 3 layers of cations thick, at its crystal's own lattice, with both faces ended alike", "what_changes": "the ending", "about": "These values are gathered from the members' own records, and the series may have further members that aren't given here. A pair of members is compared in the methods that have both. The methods disagree on it if two put it in opposite orders, each by more than any stated margin, and it's otherwise too close to tell if one is within that margin. Signs are counted likewise. A percentage is null where the mean size is within the margin. Agreement between methods doesn't show that they're right.", "quantities": [{"quantity": "the film's gap, in eV", "methods_and_checks": [{"for": ["bare"], "about": "Single points, in VASP unless another code is named, on r²SCAN+rVV10 structures that the learned potential PET-MAD searched, at 0 K with static nuclei. One-shot HSE06 is HSE06's energy and levels on r²SCAN+rVV10's orbitals, without self-consistency. The crystals' ionisation energies in HSE06, one-shot or self-consistent, against 9 from photoemission on oxides and GaN: 7% off on average (our mark is 10%), and 3 are too large in size; the changes between them are 71% off (mark 50%), and 24 of 27 go the right way. This missed our marks. A search with twice the effort, from another seed, found a lower form, by over 0.02 J/m², in 0 of 40 bare films that keep their phase. The largest gain was 0.00 J/m², or 0% of their mean surface energy. The records give the forms so found, but a film with no such start may have missed as much. One-shot gaps are wider than self-consistent ones by 10% in TiO2, 32% in CeO2, and within 5% of them in our other compounds that had both."}, {"for": ["4 × (H2O taken up) on each face"], "about": "Single points, in VASP unless another code is named, on r²SCAN+rVV10 structures that the learned potential PET-MAD searched, at 0 K with static nuclei. One-shot HSE06 is HSE06's energy and levels on r²SCAN+rVV10's orbitals, without self-consistency. The crystals' ionisation energies in HSE06, one-shot or self-consistent, against 9 from photoemission on oxides and GaN: 7% off on average (our mark is 10%), and 3 are too large in size; the changes between them are 71% off (mark 50%), and 24 of 27 go the right way. This missed our marks. A search with twice the effort, from another seed, found a lower form, by over 0.02 J/m², in 3 of 34 films with an ending or moved ions that keep their phase. The largest gain was 0.09 J/m², or 8% of their mean surface energy. The records give the forms so found, but a film with no such start may have missed as much. With hydrogen on the faces, the levels depend on which of several nearly tied arrangements is lowest. In 33 of our first 94 watered films with several forms, those within 0.1 eV of each other differed by over 0.5 eV in the vacuum's step, and by up to 1.9 eV, or 30% of an ionisation energy. One-shot gaps are wider than self-consistent ones by 10% in TiO2, 32% in CeO2, and within 5% of them in our other compounds that had both."}, {"for": ["4 × (O replaced by 2 F) on each face"], "about": "Single points, in VASP unless another code is named, on r²SCAN+rVV10 structures that the learned potential PET-MAD searched, at 0 K with static nuclei. One-shot HSE06 is HSE06's energy and levels on r²SCAN+rVV10's orbitals, without self-consistency. The crystals' ionisation energies in HSE06, one-shot or self-consistent, against 9 from photoemission on oxides and GaN: 7% off on average (our mark is 10%), and 3 are too large in size; the changes between them are 71% off (mark 50%), and 24 of 27 go the right way. This missed our marks. A search with twice the effort, from another seed, found a lower form, by over 0.02 J/m², in 3 of 34 films with an ending or moved ions that keep their phase. The largest gain was 0.09 J/m², or 8% of their mean surface energy. The records give the forms so found, but a film with no such start may have missed as much. One-shot gaps are wider than self-consistent ones by 10% in TiO2, 32% in CeO2, and within 5% of them in our other compounds that had both."}], "members": [{"member": "bare", "r²SCAN+rVV10": 4.44, "one-shot HSE06": 5.66, "HSE06": 5.55}, {"member": "4 × (H2O taken up) on each face", "note": "Some of its molecules are on no cation, and its levels depend on how those are turned, so they aren't compared."}, {"member": "4 × (O replaced by 2 F) on each face", "r²SCAN+rVV10": 5.32, "one-shot HSE06": 6.61, "HSE06": 6.51}], "agreement": {"margin": 0.05, "all methods": {"on_each_member's_sign": {"agree": 2, "disagree": 0}, "on_each_pair's_order": {"agree": 1, "disagree": 0}}, "one-shot HSE06 against r²SCAN+rVV10": {"on_each_member's_sign": {"agree": 2, "disagree": 0}, "on_each_pair's_order": {"agree": 1, "disagree": 0}, "mean_difference": 1.25, "mean_absolute_difference_as_percent_of_the_mean_size": 25.7, "mean_absolute_difference_in_changes_between_members_as_percent_of_their_mean_size": 8.0}, "HSE06 against r²SCAN+rVV10": {"on_each_member's_sign": {"agree": 2, "disagree": 0}, "on_each_pair's_order": {"agree": 1, "disagree": 0}, "mean_difference": 1.15, "mean_absolute_difference_as_percent_of_the_mean_size": 23.6, "mean_absolute_difference_in_changes_between_members_as_percent_of_their_mean_size": 9.1}}}, {"quantity": "the crystal's ionisation energy through the film's faces, as their mean, in eV", "methods_and_checks": [{"for": ["bare"], "about": "Single points, in VASP unless another code is named, on r²SCAN+rVV10 structures that the learned potential PET-MAD searched, at 0 K with static nuclei. One-shot HSE06 is HSE06's energy and levels on r²SCAN+rVV10's orbitals, without self-consistency. The crystals' ionisation energies in HSE06, one-shot or self-consistent, against 9 from photoemission on oxides and GaN: 7% off on average (our mark is 10%), and 3 are too large in size; the changes between them are 71% off (mark 50%), and 24 of 27 go the right way. This missed our marks. A search with twice the effort, from another seed, found a lower form, by over 0.02 J/m², in 0 of 40 bare films that keep their phase. The largest gain was 0.00 J/m², or 0% of their mean surface energy. The records give the forms so found, but a film with no such start may have missed as much. One-shot gaps are wider than self-consistent ones by 10% in TiO2, 32% in CeO2, and within 5% of them in our other compounds that had both."}, {"for": ["4 × (H2O taken up) on each face"], "about": "Single points, in VASP unless another code is named, on r²SCAN+rVV10 structures that the learned potential PET-MAD searched, at 0 K with static nuclei. One-shot HSE06 is HSE06's energy and levels on r²SCAN+rVV10's orbitals, without self-consistency. The crystals' ionisation energies in HSE06, one-shot or self-consistent, against 9 from photoemission on oxides and GaN: 7% off on average (our mark is 10%), and 3 are too large in size; the changes between them are 71% off (mark 50%), and 24 of 27 go the right way. This missed our marks. A search with twice the effort, from another seed, found a lower form, by over 0.02 J/m², in 3 of 34 films with an ending or moved ions that keep their phase. The largest gain was 0.09 J/m², or 8% of their mean surface energy. The records give the forms so found, but a film with no such start may have missed as much. With hydrogen on the faces, the levels depend on which of several nearly tied arrangements is lowest. In 33 of our first 94 watered films with several forms, those within 0.1 eV of each other differed by over 0.5 eV in the vacuum's step, and by up to 1.9 eV, or 30% of an ionisation energy. One-shot gaps are wider than self-consistent ones by 10% in TiO2, 32% in CeO2, and within 5% of them in our other compounds that had both."}, {"for": ["4 × (O replaced by 2 F) on each face"], "about": "Single points, in VASP unless another code is named, on r²SCAN+rVV10 structures that the learned potential PET-MAD searched, at 0 K with static nuclei. One-shot HSE06 is HSE06's energy and levels on r²SCAN+rVV10's orbitals, without self-consistency. The crystals' ionisation energies in HSE06, one-shot or self-consistent, against 9 from photoemission on oxides and GaN: 7% off on average (our mark is 10%), and 3 are too large in size; the changes between them are 71% off (mark 50%), and 24 of 27 go the right way. This missed our marks. A search with twice the effort, from another seed, found a lower form, by over 0.02 J/m², in 3 of 34 films with an ending or moved ions that keep their phase. The largest gain was 0.09 J/m², or 8% of their mean surface energy. The records give the forms so found, but a film with no such start may have missed as much. One-shot gaps are wider than self-consistent ones by 10% in TiO2, 32% in CeO2, and within 5% of them in our other compounds that had both."}], "members": [{"member": "bare", "r²SCAN+rVV10": 7.27, "one-shot HSE06": 8.0, "HSE06": 7.97}, {"member": "4 × (H2O taken up) on each face", "note": "Some of its molecules are on no cation, and its levels depend on how those are turned, so they aren't compared."}, {"member": "4 × (O replaced by 2 F) on each face", "r²SCAN+rVV10": 9.64, "one-shot HSE06": 10.38, "HSE06": 10.51}], "agreement": {"margin": 0.05, "all methods": {"on_each_member's_sign": {"agree": 2, "disagree": 0}, "on_each_pair's_order": {"agree": 1, "disagree": 0}}, "one-shot HSE06 against r²SCAN+rVV10": {"on_each_member's_sign": {"agree": 2, "disagree": 0}, "on_each_pair's_order": {"agree": 1, "disagree": 0}, "mean_difference": 0.735, "mean_absolute_difference_as_percent_of_the_mean_size": 8.7, "mean_absolute_difference_in_changes_between_members_as_percent_of_their_mean_size": 0.4}, "HSE06 against r²SCAN+rVV10": {"on_each_member's_sign": {"agree": 2, "disagree": 0}, "on_each_pair's_order": {"agree": 1, "disagree": 0}, "mean_difference": 0.785, "mean_absolute_difference_as_percent_of_the_mean_size": 9.3, "mean_absolute_difference_in_changes_between_members_as_percent_of_their_mean_size": 7.2}}}, {"quantity": "the mean surface stress, in N/m", "methods_and_checks": [{"for": ["bare"], "about": "Single points, in VASP unless another code is named, on r²SCAN+rVV10 structures that the learned potential PET-MAD searched, at 0 K with static nuclei. One-shot HSE06 is HSE06's energy and levels on r²SCAN+rVV10's orbitals, without self-consistency. It hasn't been checked against measurements. A search with twice the effort, from another seed, found a lower form, by over 0.02 J/m², in 0 of 40 bare films that keep their phase. The largest gain was 0.00 J/m², or 0% of their mean surface energy. The records give the forms so found, but a film with no such start may have missed as much."}, {"for": ["4 × (H2O taken up) on each face", "4 × (O replaced by 2 F) on each face"], "about": "Single points, in VASP unless another code is named, on r²SCAN+rVV10 structures that the learned potential PET-MAD searched, at 0 K with static nuclei. One-shot HSE06 is HSE06's energy and levels on r²SCAN+rVV10's orbitals, without self-consistency. It hasn't been checked against measurements. A search with twice the effort, from another seed, found a lower form, by over 0.02 J/m², in 3 of 34 films with an ending or moved ions that keep their phase. The largest gain was 0.09 J/m², or 8% of their mean surface energy. The records give the forms so found, but a film with no such start may have missed as much."}], "members": [{"member": "bare", "r²SCAN+rVV10": 3.17}, {"member": "4 × (H2O taken up) on each face", "note": "Some of its molecules are on no cation, and its levels depend on how those are turned, so they aren't compared.", "r²SCAN+rVV10": 1.46}, {"member": "4 × (O replaced by 2 F) on each face", "r²SCAN+rVV10": -0.72}]}]}